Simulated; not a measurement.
{"formula": "Nb15MoO40F", "space_group": "C2", "property": "electric field gradients and quadrupole couplings", "method": {"name": "r²SCAN", "program": "dft", "known_error": "In our tests on 74 crystals, 83 quadrupole couplings of various elements lay typically 10% from the measured ones, and within 25% four times in five, though small ones can be far off."}, "notes": ["The gradients are for atoms at rest. Vzz is the tensor's principal value of largest size. A coupling is the size of eQVzz/h, for the isotope's tabulated quadrupole moment Q (Stone, IAEA, INDC(NDS)-0833, 2021). A site's number counts its element's sites in the structure's order.", "The remaining notes are on the crystal's structure and ground state.", "The gap in r²SCAN is typically 20 to 30% too narrow, by our tests."], "caution": "Some of these results are doubtful; see the notes after them.", "values": {"sites": {"Nb1": {"Vzz_1e21_V_per_m2": 17.2, "asymmetry": 0.84, "Vzz_axis": "along b (towards a neighbouring F)", "isotope": "93Nb", "quadrupole_coupling_size_MHz": 133, "highest_NQR_line_MHz": 20.9}, "Nb2": {"Vzz_1e21_V_per_m2": -4.14, "asymmetry": 0.58, "Vzz_axis": "towards a neighbouring O", "isotope": "93Nb", "quadrupole_coupling_size_MHz": 32.0, "highest_NQR_line_MHz": 5.19}, "Nb3": {"Vzz_1e21_V_per_m2": -5.52, "asymmetry": 0.31, "Vzz_axis": "at 13° to its shortest bond (to O)", "isotope": "93Nb", "quadrupole_coupling_size_MHz": 42.7, "highest_NQR_line_MHz": 7.07}, "Nb4": {"Vzz_1e21_V_per_m2": -9.57, "asymmetry": 0.05, "Vzz_axis": "towards a neighbouring O", "isotope": "93Nb", "quadrupole_coupling_size_MHz": 74.1, "highest_NQR_line_MHz": 12.3}, "Nb5": {"Vzz_1e21_V_per_m2": -10.8, "asymmetry": 0.14, "Vzz_axis": "towards a neighbouring O", "isotope": "93Nb", "quadrupole_coupling_size_MHz": 83.7, "highest_NQR_line_MHz": 13.9}, "Nb6": {"Vzz_1e21_V_per_m2": -4.22, "asymmetry": 0.55, "Vzz_axis": "at 69° to its shortest bond (to O)", "isotope": "93Nb", "quadrupole_coupling_size_MHz": 32.7, "highest_NQR_line_MHz": 5.31}, "Nb7": {"Vzz_1e21_V_per_m2": -4.06, "asymmetry": 0.24, "Vzz_axis": "towards a neighbouring O", "isotope": "93Nb", "quadrupole_coupling_size_MHz": 31.4, "highest_NQR_line_MHz": 5.22}, "Nb8": {"Vzz_1e21_V_per_m2": -9.91, "asymmetry": 0.12, "Vzz_axis": "towards a neighbouring O", "isotope": "93Nb", "quadrupole_coupling_size_MHz": 76.7, "highest_NQR_line_MHz": 12.8}, "Mo": {"Vzz_1e21_V_per_m2": 6.58, "asymmetry": 0.25, "isotope": "95Mo", "quadrupole_coupling_size_MHz": 3.5, "highest_NQR_line_MHz": 1.04}, "O1": {"Vzz_1e21_V_per_m2": 3.54, "asymmetry": 0.79, "isotope": "17O", "quadrupole_coupling_size_MHz": 2.19, "highest_NQR_line_MHz": 0.601}, "O2": {"Vzz_1e21_V_per_m2": 3.18, "asymmetry": 0.1, "isotope": "17O", "quadrupole_coupling_size_MHz": 1.97, "highest_NQR_line_MHz": 0.589}, "O3": {"Vzz_1e21_V_per_m2": -1.08, "asymmetry": 0.96, "isotope": "17O", "quadrupole_coupling_size_MHz": 0.669, "highest_NQR_line_MHz": 0.178}, "O4": {"Vzz_1e21_V_per_m2": 0.75, "asymmetry": 0.91, "isotope": "17O", "quadrupole_coupling_size_MHz": 0.467, "highest_NQR_line_MHz": 0.125}, "O5": {"Vzz_1e21_V_per_m2": -1.35, "asymmetry": 0.49, "isotope": "17O", "quadrupole_coupling_size_MHz": 0.838, "highest_NQR_line_MHz": 0.241}, "O6": {"Vzz_1e21_V_per_m2": -3.52, "asymmetry": 0.36, "isotope": "17O", "quadrupole_coupling_size_MHz": 2.18, "highest_NQR_line_MHz": 0.638}, "O7": {"Vzz_1e21_V_per_m2": 3.5, "asymmetry": 0.18, "isotope": "17O", "quadrupole_coupling_size_MHz": 2.16, "highest_NQR_line_MHz": 0.645}, "O8": {"Vzz_1e21_V_per_m2": -2.35, "asymmetry": 0.14, "isotope": "17O", "quadrupole_coupling_size_MHz": 1.46, "highest_NQR_line_MHz": 0.435}, "O9": {"Vzz_1e21_V_per_m2": 4.17, "asymmetry": 0.98, "isotope": "17O", "quadrupole_coupling_size_MHz": 2.58, "highest_NQR_line_MHz": 0.685}, "O10": {"Vzz_1e21_V_per_m2": -1.52, "asymmetry": 0.37, "isotope": "17O", "quadrupole_coupling_size_MHz": 0.941, "highest_NQR_line_MHz": 0.275}, "O11": {"Vzz_1e21_V_per_m2": -4.27, "asymmetry": 0.83, "isotope": "17O", "quadrupole_coupling_size_MHz": 2.64, "highest_NQR_line_MHz": 0.72}, "O12": {"Vzz_1e21_V_per_m2": 3.98, "asymmetry": 0.77, "isotope": "17O", "quadrupole_coupling_size_MHz": 2.46, "highest_NQR_line_MHz": 0.677}, "O13": {"Vzz_1e21_V_per_m2": -3.04, "asymmetry": 0.1, "isotope": "17O", "quadrupole_coupling_size_MHz": 1.88, "highest_NQR_line_MHz": 0.563}, "O14": {"Vzz_1e21_V_per_m2": -0.71, "asymmetry": 0.47, "isotope": "17O", "quadrupole_coupling_size_MHz": 0.441, "highest_NQR_line_MHz": 0.127}, "O15": {"Vzz_1e21_V_per_m2": -0.97, "asymmetry": 0.3, "isotope": "17O", "quadrupole_coupling_size_MHz": 0.598, "highest_NQR_line_MHz": 0.176}, "O16": {"Vzz_1e21_V_per_m2": -2.27, "asymmetry": 0.48, "isotope": "17O", "quadrupole_coupling_size_MHz": 1.41, "highest_NQR_line_MHz": 0.405}, "O17": {"Vzz_1e21_V_per_m2": -1.05, "asymmetry": 0.39, "isotope": "17O", "quadrupole_coupling_size_MHz": 0.647, "highest_NQR_line_MHz": 0.189}, "O18": {"Vzz_1e21_V_per_m2": -1.55, "asymmetry": 0.89, "isotope": "17O", "quadrupole_coupling_size_MHz": 0.959, "highest_NQR_line_MHz": 0.259}, "O19": {"Vzz_1e21_V_per_m2": 3.5, "asymmetry": 0.66, "isotope": "17O", "quadrupole_coupling_size_MHz": 2.16, "highest_NQR_line_MHz": 0.606}, "O20": {"Vzz_1e21_V_per_m2": -4.66, "asymmetry": 0.83, "isotope": "17O", "quadrupole_coupling_size_MHz": 2.88, "highest_NQR_line_MHz": 0.785}, "F": {"Vzz_1e21_V_per_m2": 9.28, "asymmetry": 0.3}}}, "structure": {"cell": {"a": 22.294, "b": 3.861, "c": 20.269, "beta": 114.35}, "sites": [["Nb", "2a", 0, 0, 0], ["Nb", "4c", 0.0051, 0.004, 0.2713], ["Nb", "4c", 0.0984, 0.5077, 0.6873], ["Nb", "4c", 0.13, 1.0041, 0.9217], ["Nb", "4c", 0.1355, 0.9523, 0.1935], ["Nb", "4c", 0.1403, 0.9916, 0.4652], ["Nb", "4c", 0.2288, 0.4969, 0.6109], ["Nb", "4c", 0.2349, 0.5021, 0.8834], ["Mo", "2b", 0, 0.2497, 0.5], ["O", "4c", 0.0117, 0.5027, 0.7174], ["O", "4c", 0.0187, 0.501, 0.5783], ["O", "4c", 0.0663, 1.0018, 0.8246], ["O", "4c", 0.0661, 0.9899, 0.0968], ["O", "4c", 0.0697, -0.0025, 0.2388], ["O", "4c", 0.0683, 1.005, 0.9628], ["O", "4c", 0.0708, 1.0021, 0.5128], ["O", "4c", 0.0711, 0.9989, 0.3762], ["O", "4c", 0.0733, 1.0035, 0.6859], ["O", "4c", 0.1376, 0.4866, 0.199], ["O", "4c", 0.1492, 0.5025, 0.9173], ["O", "4c", 0.1513, 0.4982, 0.4935], ["O", "4c", 0.1549, 0.502, 0.6414], ["O", "4c", 0.1578, 0.5026, 0.7801], ["O", "4c", 0.2043, 1.0021, 0.0218], ["O", "4c", 0.2063, -0.0043, 0.1589], ["O", "4c", 0.2079, 0.993, 0.2985], ["O", "4c", 0.2083, 1.001, 0.4354], ["O", "4c", 0.2112, 0.9984, 0.584], ["O", "4c", 0.2108, 1.0022, 0.8857], ["F", "2a", 0, 0.4992, 0]], "relaxed_in": "r²SCAN", "starting_structure": "a calculated one from the Materials Project"}, "ground_state": {"method": "r²SCAN", "program": "dft", "energy_above_hull_meV_per_atom": 16, "magnetic_order": "none"}, "notes_on_the_results": {"notes": ["By Löwdin's projections, Nb1's d orbitals hold 2.91 electrons, and dxy + dx²−y² − (dxz + dyz)/2 − dz² is +0.22, with z along the axis of Vzz; Nb5's d orbitals hold 2.94 electrons, and dxy + dx²−y² − (dxz + dyz)/2 − dz² is −0.14, with z along the axis of Vzz; Nb8's d orbitals hold 2.99 electrons, and dxy + dx²−y² − (dxz + dyz)/2 − dz² is −0.07, with z along the axis of Vzz. These counts move charge from anions to cations, so they compare only between sites with like neighbours, and to about 0.03 electron. A positive imbalance makes Vzz more positive, but uneven p orbitals, which aren't counted, often outweigh it.", "Where the asymmetry is near 1, Vzz's sign and axis say little."]}, "run_times": {"this_property": ["r²SCAN single point with electric field gradients (57 atoms, 60 k-points): 68 s on 16 vCPUs (AMD EPYC).", "r²SCAN single point (57 atoms, 60 k-points): 1.7 min on 16 vCPUs (AMD EPYC).", "Together these used 46 vCPU-minutes."]}}